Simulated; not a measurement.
{"series": "Al(C2H5)3Cl* + Ti(N(CH3)2)2Cl* → Ti(N(CH3)2)2(C2H5)Cl* + Al(C2H5)2Cl*, on the clean faces of conductors", "what_changes": "the face", "about": "These values are gathered from the members' own records, and the series may have further members that aren't given here. A pair of members is compared in the methods that have both. The methods disagree on it if two put it in opposite orders, each by more than any stated margin, and it's otherwise too close to tell if one is within that margin. Signs are counted likewise. A percentage is null where the mean size is within the margin. Agreement between methods doesn't show that they're right.", "quantities": [{"quantity": "the reaction's energy, in eV", "methods_and_checks": ["Plane-wave PAW DFT. rev-vdW-DF2 made the structures and vibrations, from starts that learned potentials proposed, and r²SCAN+rVV10, optB88-vdW and RPBE are single points on those structures. optB88-vdW is close kin to rev-vdW-DF2, so their agreement shows little, and RPBE has no dispersion, so it binds large fragments too weakly. A star marks what is adsorbed. Each fragment is alone in its cell on a clean face, where a film that grows is crowded and rough. Energies are electronic, with no zero-point energy unless they say so. Against 9 binding energies of H, O and small molecules on Ru, Rh and Ir, derived from measurements, the mean absolute error was 0.33 eV (29% of the mean size) in rev-vdW-DF2, 0.49 (43%) in r²SCAN+rVV10, 0.33 (29%) in optB88-vdW and 0.29 (25%) in RPBE. In rev-vdW-DF2, all of them were too strong. RPBE's error is mostly that of NH₃ and two alkanes, which it binds too weakly or not at all. In rev-vdW-DF2, 7 differences between them of over 0.2 eV (0.61 on average) were 25% off, and 100% had the right sign. So rev-vdW-DF2 missed our pass mark (0.2 eV and 25%, with differences under 50% off and 85% right in sign). Trends between faces are barely tested. No measured case had a halogen, a precursor or a large ligand, or was on Mo or a compound. In all 26 whole reactions that were checked against tabulated enthalpies (of metal halides, carbonyls and RuO₄), all four methods put the way from the gaseous precursor to the film too far uphill, by a mean 1.6 to 1.9 eV a molecule (47% to 57% of the mean size). Their spread doesn't show this error, and how it's shared among the steps is unknown."], "members": [{"member": "Al₃Ti(110)", "rev-vdW-DF2": -0.12, "r²SCAN+rVV10": -0.21, "optB88-vdW": 0.03, "RPBE": 0.53}, {"member": "γ-TiAl(110)", "rev-vdW-DF2": -0.41, "r²SCAN+rVV10": -0.59, "optB88-vdW": -0.24, "RPBE": 0.26}], "agreement": {"margin": 0.05, "all methods but RPBE": {"on_each_member's_sign": {"agree": 1, "disagree": 0, "too_close_to_tell": 1}, "on_each_pair's_order": {"agree": 1, "disagree": 0}}, "all methods": {"on_each_member's_sign": {"agree": 0, "disagree": 2}, "on_each_pair's_order": {"agree": 1, "disagree": 0}}, "r²SCAN+rVV10 against rev-vdW-DF2": {"on_each_member's_sign": {"agree": 2, "disagree": 0}, "on_each_pair's_order": {"agree": 1, "disagree": 0}, "mean_difference": -0.135, "mean_absolute_difference_as_percent_of_the_mean_size": 50.9, "mean_absolute_difference_in_changes_between_members_as_percent_of_their_mean_size": 31.0}, "optB88-vdW against rev-vdW-DF2": {"on_each_member's_sign": {"agree": 1, "disagree": 0, "too_close_to_tell": 1}, "on_each_pair's_order": {"agree": 1, "disagree": 0}, "mean_difference": 0.16, "mean_absolute_difference_as_percent_of_the_mean_size": 60.4, "mean_absolute_difference_in_changes_between_members_as_percent_of_their_mean_size": 6.9}, "RPBE against rev-vdW-DF2": {"on_each_member's_sign": {"agree": 0, "disagree": 2}, "on_each_pair's_order": {"agree": 1, "disagree": 0}, "mean_difference": 0.66, "mean_absolute_difference_as_percent_of_the_mean_size": 249.1, "mean_absolute_difference_in_changes_between_members_as_percent_of_their_mean_size": 6.9}}}, {"quantity": "the barrier, as the rise from the reactants to the highest of them, the top and the products, in eV", "methods_and_checks": ["Plane-wave PAW DFT. rev-vdW-DF2 made the structures and vibrations, from starts that learned potentials proposed, and r²SCAN+rVV10, optB88-vdW and RPBE are single points on those structures. optB88-vdW is close kin to rev-vdW-DF2, so their agreement shows little, and RPBE has no dispersion, so it binds large fragments too weakly. A star marks what is adsorbed. Each fragment is alone in its cell on a clean face, where a film that grows is crowded and rough. Energies are electronic, with no zero-point energy unless they say so. Against 15 barriers of small molecules on Ru, Rh, Ir and NiAl, derived from measurements (three are those of functionals that match molecular beams, one of them RPBE), the mean absolute error was 0.41 eV (46% of the mean size) in rev-vdW-DF2, 0.50 (55%) in r²SCAN+rVV10, 0.35 (39%) in optB88-vdW and 0.16 (18%) in RPBE. On average rev-vdW-DF2 put the 7 from the gas 0.56 eV (77%) too low, the 5 splittings on the surface 0.29 eV (31%) too low and the 3 recombinations 0.28 eV (22%) too high. In rev-vdW-DF2, 29 differences between them of over 0.2 eV (0.87 on average) were 58% off, and 86% had the right sign. So rev-vdW-DF2 missed our pass mark (0.2 eV and 25%, with differences under 50% off and 85% right in sign). RPBE met it. Trends between faces are barely tested. No measured case had a halogen, a precursor or a large ligand, or was on Mo or a silicide. In all 26 whole reactions that were checked against tabulated enthalpies (of metal halides, carbonyls and RuO₄), all four methods put the way from the gaseous precursor to the film too far uphill, by a mean 1.6 to 1.9 eV a molecule (47% to 57% of the mean size). Their spread doesn't show this error, and how it's shared among the steps is unknown."], "members": [{"member": "Al₃Ti(110)", "note": "On the lowest proposed path DFT couldn't converge this step's saddle, so the barrier is only an estimate, which may be too high or too low. The top has a moment in r²SCAN+rVV10 that differs from rev-vdW-DF2's by over 2 μB, so that energy may include the slab's own magnetism.", "rev-vdW-DF2": 1.07, "r²SCAN+rVV10": 1.04, "optB88-vdW": 1.06, "RPBE": 1.49}, {"member": "γ-TiAl(110)", "rev-vdW-DF2": 1.2, "r²SCAN+rVV10": 1.24, "optB88-vdW": 1.21, "RPBE": 1.54}], "agreement": {"margin": 0.05, "all methods but RPBE": {"on_each_member's_sign": {"agree": 2, "disagree": 0}, "on_each_pair's_order": {"agree": 1, "disagree": 0}}, "all methods": {"on_each_member's_sign": {"agree": 2, "disagree": 0}, "on_each_pair's_order": {"agree": 0, "disagree": 0, "too_close_to_tell": 1}}, "r²SCAN+rVV10 against rev-vdW-DF2": {"on_each_member's_sign": {"agree": 2, "disagree": 0}, "on_each_pair's_order": {"agree": 1, "disagree": 0}, "mean_difference": 0.005, "mean_absolute_difference_as_percent_of_the_mean_size": 3.1, "mean_absolute_difference_in_changes_between_members_as_percent_of_their_mean_size": 53.8}, "optB88-vdW against rev-vdW-DF2": {"on_each_member's_sign": {"agree": 2, "disagree": 0}, "on_each_pair's_order": {"agree": 1, "disagree": 0}, "mean_difference": 0.0, "mean_absolute_difference_as_percent_of_the_mean_size": 0.9, "mean_absolute_difference_in_changes_between_members_as_percent_of_their_mean_size": 15.4}, "RPBE against rev-vdW-DF2": {"on_each_member's_sign": {"agree": 2, "disagree": 0}, "on_each_pair's_order": {"agree": 0, "disagree": 0, "too_close_to_tell": 1}, "mean_difference": 0.38, "mean_absolute_difference_as_percent_of_the_mean_size": 33.5, "mean_absolute_difference_in_changes_between_members_as_percent_of_their_mean_size": 61.5}}}]}